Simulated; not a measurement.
{"subject": "GaAs with O on 3.12% of the As sites (6.9×10²⁰ cm⁻³)", "series": ["Dopants on 3.12% of the As sites of GaAs (6.9×10²⁰ cm⁻³)", "O on As in GaAs"], "host": {"name": "GaAs", "space_group": "F-43m", "conventional_vectors_ang": {"a": [5.668, 0.0, 0.0], "b": [0.0, 5.668, 0.0], "c": [0.0, 0.0, 5.668]}, "about": "Its lattice was relaxed beforehand in our DFT code, with r²SCAN.", "conduction_edge_at": "Γ", "valence_edge_at": "Γ"}, "cell": {"about": "One neutral dopant in a periodic cell with the undoped lattice, so the dopants form an ordered array, all of them substitutional, with no pairs, clusters or compensating defects. It doesn't show whether so much can be dissolved, or how much of it would be active in a real sample. In particular, one neutral dopant can't form a negative DX centre by taking another's electron.", "formula": "Ga32As31O", "nearest_dopants_apart_ang": 11.3, "vectors_ang": [[11.336, 0.0, 0.0], [0.0, 11.336, 0.0], [0.0, 0.0, 11.336]]}, "structure": {"method": "r²SCAN in VASP 6.6.1 (our patched build), on a k-mesh of 3×3×3, through Γ, with our own optimiser. PBEsol first relaxed 6 starts with no symmetry in a cell of 64 atoms: the dopant on its site, with its neighbours moved out or in, with a bond broken in either of two ways, and shaken. r²SCAN then relaxed the lowest few there, each with the symmetry that it nearly had, and the best once more with no symmetry and a bond stretched. A form with less symmetry is taken only if it's lower by about 0.03 eV. In r²SCAN, a dopant whose valence differs from the replaced atom's began with a moment, and unless one is given lost it, or was lower without it. A hybrid's own relaxation, which wasn't run, might trap a carrier that this leaves free.", "site": "As site, beside 4 Ga", "point_group": "-43m", "keeps_the_site's_symmetry": true, "dopant's_move_ang": 0.0, "bonds_ang": ["Ga 2.169", "Ga 2.169", "Ga 2.169", "Ga 2.169"], "the_replaced_atom's_bonds_ang": ["Ga 2.454", "Ga 2.454", "Ga 2.454", "Ga 2.454"], "atoms_near_the_dopant_ang": ["O 0.000 0.000 0.000", "Ga 1.252 -1.252 1.252", "Ga 1.252 1.252 -1.252", "Ga -1.252 -1.252 -1.252", "Ga -1.252 1.252 1.252", "As 0.002 2.780 2.780", "As -0.002 2.780 -2.780", "As -0.002 -2.780 2.780", "As 0.002 -2.780 -2.780", "As 2.780 0.002 2.780", "As 2.780 -0.002 -2.780", "As 2.780 2.780 0.002", "As 2.780 -2.780 -0.002", "As -2.780 -0.002 2.780", "As -2.780 0.002 -2.780", "As -2.780 2.780 -0.002", "As -2.780 -2.780 0.002"]}, "lattice_strain": {"method": "r²SCAN in VASP 6.6.1 (our patched build): the doped cell's stress, less the undoped cell's and corrected for the plane waves' cutoff and the forces left on its atoms, over the host's stiffness. This is the strain that would free the cell, to first order, averaged over the dopant's orientations. It includes the free carriers' own effect. The bands below are at the undoped lattice, and the gap's further change is the undoped host's under this strain, in r²SCAN.", "known_error": "Against measured lattices, for 17 dopants in Si, Ge, diamond, GaAs, GaSb and two oxides, the median error in the strain over the dopants' density was 0.25 Å³, or 9%, with every sign right, which passed our check. In those oxides, Nb's in SrTiO₃ was 1% too large, and Sn's in In₂O₃ 37% too small. It has no layered host.", "mean_linear_strain_percent": -0.461, "linear_strain_over_the_dopants'_density_ang3": -6.71, "gap's_further_change_eV": 0.111}, "bands": {"method": "Each method is a self-consistent run in VASP 6.6.1 (our patched build) on the structure above, with a Gaussian smearing of 0.08 eV and no spin–orbit coupling. Our own script unfolds its orbitals by projecting them on the host's Bloch states. A doped cell's band edge is where most of the weight of the host's edge state has gone, so the dopant's own states may lie in the gap beyond it. Where the dopant splits degenerate states, an edge or valley is the mean of those that fold onto one k-point of the cell. Changes are from the same cell with no dopant, and an edge's own shift is against the mean potential at the cores of the host's atoms beyond the dopant's neighbours. A share on an atom is that of the weight within all the atoms' spheres. Carriers count as free where over half of their orbital (or 35%, if that gives a whole number of them) lies on the host's few states nearest the edge, or nearly all on its nearest dozen, and the edge itself holds some. Two filled orbitals that share one such state evenly count as one. The plane waves reach 430 eV, with the PAW files As_GW, Ga_d_GW and O_GW. Levels are from the doped cell's valence edge, and their ranges are over the k-points that were run. The dopant's own are the states with over a quarter of their weight on it, within the energies that were looked at. For these levels, an edge that isn't well defined is taken as the undoped cell's, aligned by the potential at the cores, or, in a cell with no free carriers or partly filled band, as its lowest empty level, if that is higher.", "known_error": "Which of a dopant's carriers are bound, and its own levels, weren't checked against measurements, and one dopant in a cell can't be a mixture of charge states. Mo on 6.25% of In₂O₃'s In sites has no free electrons here in HSE06, though measured Mo-doped films have 2 to 5×10²⁰ cm⁻³. In our tests on F in ZnO and Al in Si, a cutoff of 620 eV with finer grids moved the meta-GGAs' change of gap, Fermi level and mass by at most 1%. For Al in 54 atoms of Si, a finer k-mesh moved HSE06's by 3%, 1% and under 1%. The array's shape matters. For 147 dopants in two shapes of cell, scaled to one concentration, r²SCAN's change of gap differed by a median of 0.012 eV (28% of it), and for one in ten by over 0.04 eV, or more than its own size. ", "HSE06, a screened hybrid": {"k_mesh": "2×2×2, shifted off Γ", "spin": "It was run without spin.", "outcome": "The dopant mixes so strongly with the host's conduction band that its electrons are neither clearly free nor clearly bound, so they are given no number, Fermi level or mass.", "undoped_gap_eV": 1.304, "conduction_edge": {"note": "It isn't well defined, since the dopant spreads its weight over levels that lie well apart.", "split_between": [{"shift_eV": -1.033, "weight_percent": 38}, {"shift_eV": 0.241, "weight_percent": 48}]}, "valence_edge": {"shift_eV": -0.079, "weight_kept_percent": 92, "on_the_dopant_percent": 1.0}, "next_valleys": [{"band": "conduction", "at": "L", "from_the_edge_when_undoped_eV": 0.411, "change_eV": null}], "impurity_bands_in_the_gap": [{"range_at_its_few_k_points_eV": [0.35, 1.2], "on_the_dopant_percent": 7, "on_its_neighbours_percent": 33, "can_hold_electrons": 2}], "energies_looked_at_eV": [-1.2, 3.3], "notes": ["Its k-mesh is too coarse to give a wide band's mean level or filling, and may part one such band into several entries."]}, "r²SCAN, a meta-GGA": {"k_mesh": "6×6×6, shifted off Γ", "spin": "It was run without spin.", "outcome": "The dopant mixes so strongly with the host's conduction band that its electrons are neither clearly free nor clearly bound, so they are given no number, Fermi level or mass.", "conduction_edge": {"note": "It isn't well defined, since the dopant spreads its weight over levels that lie well apart.", "split_between": [{"shift_eV": -0.928, "weight_percent": 40}, {"shift_eV": 0.243, "weight_percent": 47}]}, "valence_edge": {"shift_eV": -0.079, "weight_kept_percent": 92, "on_the_dopant_percent": 1.2}, "next_valleys": [{"band": "conduction", "at": "L", "from_the_edge_when_undoped_eV": 0.409, "change_eV": null}], "impurity_bands_in_the_gap": [{"mean_eV": 0.86, "range_eV": [0.08, 1.02], "filled_percent": 50, "on_the_dopant_percent": 7, "on_its_neighbours_percent": 33, "can_hold_electrons": 2}], "energies_looked_at_eV": [-1.2, 2.7]}, "TASK, a meta-GGA made for band gaps": {"k_mesh": "6×6×6, shifted off Γ", "spin": "It was run without spin.", "outcome": "The dopant mixes so strongly with the host's conduction band that its electrons are neither clearly free nor clearly bound, so they are given no number, Fermi level or mass.", "conduction_edge": {"note": "It isn't well defined, since the dopant spreads its weight over levels that lie well apart.", "split_between": [{"shift_eV": -1.081, "weight_percent": 36}, {"shift_eV": 0.205, "weight_percent": 50}]}, "valence_edge": {"shift_eV": -0.079, "weight_kept_percent": 92, "on_the_dopant_percent": 1.1}, "next_valleys": [{"band": "conduction", "at": "L", "from_the_edge_when_undoped_eV": 0.337, "change_eV": null}], "impurity_bands_in_the_gap": [{"mean_eV": 1.25, "range_eV": [0.55, 1.41], "filled_percent": 50, "on_the_dopant_percent": 8, "on_its_neighbours_percent": 35, "can_hold_electrons": 2}], "energies_looked_at_eV": [-1.1, 3.4]}, "LAK, a meta-GGA made for gaps and bonding": {"k_mesh": "6×6×6, shifted off Γ", "spin": "It was run without spin.", "outcome": "The dopant mixes so strongly with the host's conduction band that its electrons are neither clearly free nor clearly bound, so they are given no number, Fermi level or mass.", "conduction_edge": {"note": "It isn't well defined, since the dopant spreads its weight over levels that lie well apart.", "split_between": [{"shift_eV": -1.084, "weight_percent": 34}, {"shift_eV": 0.171, "weight_percent": 51}]}, "valence_edge": {"shift_eV": -0.073, "weight_kept_percent": 92, "on_the_dopant_percent": 1.1}, "next_valleys": [{"band": "conduction", "at": "L", "from_the_edge_when_undoped_eV": 0.269, "change_eV": null}], "impurity_bands_in_the_gap": [{"mean_eV": 1.07, "range_eV": [0.4, 1.22], "filled_percent": 50, "on_the_dopant_percent": 7, "on_its_neighbours_percent": 36, "can_hold_electrons": 2}], "energies_looked_at_eV": [-1.2, 3.0]}}, "run_times": ["PBEsol relaxation of a doped cell in VASP, 6 runs (64 atoms): 219 to 923 s each on 8 vCPUs (AMD EPYC, Intel Xeon).", "r²SCAN relaxation of a doped cell in VASP, 6 runs (64 atoms): 1,278 to 3,909 s each on 32 vCPUs (AMD EPYC, Intel Xeon).", "r²SCAN bands of the doped cell in VASP (64 atoms): 1,274 s on 32 vCPUs (AMD EPYC).", "r²SCAN stress of the doped cell in VASP (64 atoms): 1,288 s on 32 vCPUs (Intel Xeon).", "r²SCAN stress of the undoped cell in VASP (64 atoms): 769 s on 32 vCPUs (AMD EPYC).", "r²SCAN bands of the undoped cell in VASP (64 atoms): 1,251 s on 32 vCPUs (AMD EPYC).", "TASK bands of the doped cell in VASP (64 atoms): 1,547 s on 32 vCPUs (Intel Xeon).", "TASK bands of the undoped cell in VASP (64 atoms): 1,100 s on 32 vCPUs (AMD EPYC).", "LAK bands of the doped cell in VASP (64 atoms): 1,418 s on 32 vCPUs (AMD EPYC).", "LAK bands of the undoped cell in VASP (64 atoms): 924 s on 32 vCPUs (Intel Xeon).", "HSE06 bands of the doped cell in VASP (64 atoms): 4,111 s on 32 vCPUs (AMD EPYC).", "HSE06 bands of the undoped cell in VASP (64 atoms): 5,250 s on 32 vCPUs (Intel Xeon)."]}